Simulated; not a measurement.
{"formula": "BaIrGe2", "space_group": "Cmcm", "property": "Mössbauer parameters", "of": {"nucleus": "193Ir"}, "method": {"name": "r²SCAN", "program": "dft", "known_error": "These runs use's own PAW data, which differ from the ground state's."}, "notes": ["Spin–orbit coupling is left out, which can move the gradients at and beside Ir. In our tests it moved some heavy elements' by next to nothing, and Bi's in Bi₂Se₃ by over half.", "Where the asymmetry is near 1, the signs and Vzz's axis say little."], "caution": "The crystal's structure or ground state is in some doubt; see the notes after the results.", "structure": {"cell": {"a": 4.729, "b": 17.648, "c": 4.385}, "sites": [["Ba", "4c", 0, 0.1057, 0.25], ["Ir", "4c", 0, 0.3164, 0.25], ["Ge", "4c", 0, 0.4565, 0.25], ["Ge", "4c", 0, 0.7513, 0.25]], "relaxed_in": "r²SCAN", "starting_structure": "a calculated one from the Open Quantum Materials Database"}, "values": {"sites": {"Ir": {"isomer_shift_mm_per_s": 0.51, "quadrupole_splitting_mm_per_s": -1.14, "Vzz_1e21_V_per_m2": -6.51, "asymmetry": 0.92, "Vzz_axis": "along b (towards a neighbouring Ge)"}}}, "ground_state": {"method": "r²SCAN", "program": "dft", "energy_above_hull_meV_per_atom": 82, "magnetic_order": "none"}, "notes_on_the_results": {"notes": ["The parameters are for atoms at rest. Velocities are for the γ ray of 73 keV. The splitting has the sign of eQVzz, for the ground level's tabulated quadrupole moment Q of +751 mb (Stone, IAEA, INDC(NDS)-0833, 2021).", "By Löwdin's projections in the DFT code, Ir's d orbitals hold 8.09 electrons, and dxy + dx²−y² − (dxz + dyz)/2 − dz² is −0.03, with z along the axis of Vzz. These counts move charge from anions to cations, so they compare only between sites with like neighbours, and to about 0.03 electron. A positive imbalance makes Vzz more positive, but uneven p orbitals, which aren't counted, often outweigh it.", "The isomer shift is against Ir metal, from the density at the nucleus by a straight line that is fitted to the measured shifts of 7 sites. So few sites make the known error itself unsure, and five of them are complex ions, which we calculated in salts of our own choice.", "The remaining notes are on the crystal's structure and ground state.", "Another structure of this formula, one from Alexandria in space group Cmcm too but with its atoms arranged differently, lies 19 meV per atom below the crystal."]}, "run_times": {"this_property": ["r²SCAN single point with electric field gradients (8 atoms, 2,160 k-points): 51 s on 4 vCPUs (Intel Xeon).", "r²SCAN single point with electric field gradients on a coarser k-mesh as a check (8 atoms, 1,024 k-points): 51 s on 4 vCPUs (Intel Xeon).", "r²SCAN single point (8 atoms, 448 k-points): 38 s on 4 vCPUs (Intel Xeon).", "Together these used 9.3 vCPU-minutes."]}}